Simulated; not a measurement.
{"formula": "Hf3Ag2In3", "space_group": "Immm", "property": "plasma frequency and Fermi velocity", "method": {"name": "r²SCAN", "program": "The DFT code and BoltzTraP2 26.3.1", "known_error": "In our tests on 28 metals, its plasma frequencies missed the measured ones by 13% in the median and were mostly too high, most of all in the magnets Fe and FeSn, at 1.7 and 2.6 times the measured."}, "notes": ["BoltzTraP2 interpolated the bands from 605 irreducible k-points. The sums over the Fermi surface are at 300 K, without spin–orbit coupling. The plasma frequency is Drude's, unscreened. All electrons are taken to have one mean free path λ, which isn't calculated. Correlations that make electrons heavier are left out."], "structure": {"cell": {"a": 4.397, "b": 4.452, "c": 16.538}, "sites": [["Hf", "2a", 0, 0, 0], ["Hf", "4j", 0.5, 0, 0.1319], ["Ag", "4i", 0, 0, 0.25], ["In", "2c", 0.5, 0.5, 0], ["In", "4j", 0.5, 0, 0.3655]], "relaxed_in": "r²SCAN", "starting_structure": "a calculated one from the Alexandria database"}, "values": {"plasma_frequency_eV": 3.61, "rms_fermi_velocity_1e5_m_per_s": 5.07, "resistivity_times_mean_free_path_1e-16_ohm_m2": 20.2, "lowest_plasma_frequency_eV": 2.72, "highest_plasma_frequency_eV": 4.41, "resistivity_times_mean_free_path_along_best_axis_1e-16_ohm_m2": 14.4, "resistivity_times_mean_free_path_along_worst_axis_1e-16_ohm_m2": 34.5}, "ground_state": {"method": "r²SCAN", "program": "dft", "energy_above_hull_meV_per_atom": 37, "magnetic_order": "none"}, "notes_on_the_results": {"notes": ["The plasma frequency is 4.41 eV along a, 3.49 along b and 2.72 along c, with a root mean square of 3.61. On their own k-mesh, these sums have 0.39 states per eV and atom at the Fermi level.", "The resistivity times λ is 14.4 × 10⁻¹⁶ Ω m² along a, 20.0 along b and 34.5 along c, with a harmonic mean of 20.2."]}, "run_times": {"this_property": ["r²SCAN single point with band energies (8 atoms, 320 k-points, bands at 98 k-points): 23 s on 4 vCPUs (AMD EPYC).", "r²SCAN single point with band energies, 4 runs (8 atoms, 320 k-points): from 10 s (bands at 229 k-points) to 22 s (bands at 605 k-points) on 16 vCPUs (AMD EPYC), summing to 60 s.", "BoltzTraP2, band interpolation and Boltzmann transport, 3 runs (8 atoms, 5 bands): from 4 s (98 irreducible k-points) to 5 s (605 irreducible k-points) on 4 vCPUs (AMD EPYC), summing to 14 s.", "Together these used 18 vCPU-minutes."]}}